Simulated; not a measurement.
{"formula": "MnTi2Te6", "space_group": "P-3m1", "property": "magnetic moments under pressure", "method": {"name": "r²SCAN+rVV10, from cells of slightly less and more volume with the shape and atoms relaxed, at 0 K", "program": "dft", "known_error": "In our tests of r²SCAN on three strongly magnetic metals, the net moment's fall with pressure was within 12% of the measured one in two of them, but three times too small in YFe₂, and in 29 crystals whose d ln m/d ln V was 1 or more, another meta-GGA found no magnetic order in half, and typically differed by a factor of two in the rest."}, "notes": ["Its molecules, chains or layers are only weakly bound to one another, so the modulus, and any slope per GPa, is rough.", "The values leave out spin–orbit coupling.", "The remaining notes are on the crystal's structure and ground state.", "r²SCAN+rVV10 can give a metal moments that are too large, or that the real one lacks, and can choose the wrong order."], "caution": "Some of these results are doubtful; see the notes after them.", "values": {"log_moment_slope_with_log_volume": null, "hydrostatic_bulk_modulus_GPa": 26.1}, "structure": {"cell": {"a": 3.807, "c": 19.52}, "sites": [["Mn", "1a", 0, 0, 0], ["Ti", "2c", 0, 0, 0.3319], ["Te", "2d", "1/3", "2/3", 0.0795], ["Te", "2d", "1/3", "2/3", 0.4182], ["Te", "2d", "1/3", "2/3", 0.7544]], "relaxed_in": "r²SCAN+rVV10", "starting_structure": "a calculated one, made by putting other elements into a structure from the Materials Project or the Crystallography Open Database and relaxing it with the learned potential PET-OMat"}, "ground_state": {"method": "r²SCAN+rVV10", "program": "dft", "energy_above_hull_meV_per_atom": 10, "magnetic_order": "ferromagnetic", "kind_of_order_is_decided_in_this_method": false}, "notes_on_the_results": {"notes": ["With 2% less and more volume (steps of 0.02 in ln V), and the shape and atoms relaxed, in the same magnetic order, the pressure changes by +0.58 and −0.46 GPa, which is a bulk modulus of 26.1 GPa. Each 1% of volume changes a by 0.10% and c by 0.80%.", "The integral of the spin density's size, which is 0.51 μB per atom, changes by −1.20% when squeezed and by +0.47% when stretched. Those make no single slope, as where the spin state changes. The squeezed side alone gives a d ln m/d ln V of 0.60 and the stretched side 0.24, and neither counts as a result.", "The remaining notes are on the crystal's structure and ground state.", "The crystal's relaxation moved far from the starting structure.", "The crystal's relaxation began in space group P3m1 with 9 atoms in the primitive cell, and ended within 0.03 Å of the higher symmetry of space group P-3m1.", "The magnetic order is undecided, since the lowest states are too close to rank with confidence."]}, "run_times": {"this_property": ["r²SCAN+rVV10 relaxation in a fixed cell, 5 runs (9 atoms, 441 k-points, spin-polarised): from 21 s (1 step) to 38 s (4 steps) on 16 vCPUs (AMD EPYC), summing to 2.6 min."]}}